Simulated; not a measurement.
{"formula": "KLaSiS4", "space_group": "P2_1", "property": "effective masses", "method": {"name": "r²SCAN+rVV10 without spin–orbit coupling or phonons, as the bare bands' conductivity masses, averaged over each edge's carriers at 300 K", "program": "The DFT code and BoltzTraP2 26.3.1", "known_error": "In our tests against HSE06 with spin–orbit coupling, r²SCAN's mean masses were 8% off for the electrons of 12 semiconductors and 13% off for the holes of nine, which were mostly too light."}, "notes": ["A carrier's mass is the harmonic mean over directions.", "The distance to the next band is the least at one k-point, among the states within 0.1 eV of the edge.", "Values are capped at 50 mₑ. A heavier mass is only rough, and the interpolation's noise can make it far too light.", "Coordinates of k are in the reciprocal axes of the conventional cell.", "The remaining notes are on the crystal's structure and ground state.", "The gap in r²SCAN+rVV10 is typically 20 to 30% too narrow, by our tests."], "caution": "Some of these results are doubtful; see the notes after them.", "values": {"electron_mass_mₑ": 1.6, "electron_masses_by_direction_mₑ": {"along b": 1.1, "at 14° from [10−1]": 1.4, "at 2° from [101]": 3.5}, "electron_density_of_states_mass_mₑ": 2.2, "effective_density_of_conduction_states_at_300_K_per_cm3": 8.1e+19, "conduction_bottom_at": "near k = (0.42, 0, −0.08)", "distance_to_the_next_conduction_band_eV": 0.38, "hole_mass_mₑ": 0.9, "hole_masses_by_direction_mₑ": {"along b": 0.31, "along a": 13, "normal to the ab plane": "over 50"}, "hole_density_of_states_mass_mₑ": 3.1, "effective_density_of_valence_states_at_300_K_per_cm3": 1.4e+20, "valence_top_at": "Γ", "distance_to_the_next_valence_band_eV": 0.15}, "structure": {"cell": {"a": 6.567, "b": 6.609, "c": 8.597, "beta": 107.56}, "sites": [["K", "2a", 0.2222, 0, 0.4324], ["La", "2a", 0.2679, 0.0113, 0.9477], ["Si", "2a", 0.2886, 0.4918, 0.1903], ["S", "2a", 0.0935, 0.4913, 0.3436], ["S", "2a", 0.108, 0.4686, 0.9383], ["S", "2a", 0.4869, 0.7519, 0.2264], ["S", "2a", 0.4892, 0.7495, 0.7643]], "relaxed_in": "r²SCAN+rVV10", "starting_structure": "a calculated one from the Materials Project"}, "ground_state": {"method": "r²SCAN+rVV10", "program": "dft", "energy_above_hull_meV_per_atom": 0, "magnetic_order": "none"}, "notes_on_the_results": {"notes": ["Holes, whose edge lies at Γ: 0.31 mₑ along b, 12.9 along a and 83 normal to the ab plane, with a harmonic mean of 0.90. Their density-of-states mass, with all bands and valleys, is 3.13 mₑ. At the edge's own wavevector, the next band lies 0.28 eV lower. Among the states within 0.1 eV of the edge, that vertical distance falls to about 0.15 eV.", "HSE06 puts the conduction bottom at zone-boundary point k = (0.5, 0, 0), so the electrons' masses may differ from these."]}, "run_times": {"this_property": ["r²SCAN+rVV10 single point with band energies, 6 runs (14 atoms, 24 k-points): from 14 s (bands at 53 k-points) to 37 s (bands at 320 k-points) on 16 vCPUs (AMD EPYC), summing to 2.7 min.", "r²SCAN+rVV10 single point with band energies (14 atoms, 24 k-points, bands at 1 k-point): 15 s on 4 vCPUs (AMD EPYC).", "BoltzTraP2, band interpolation and Boltzmann transport (14 atoms, 6 bands, 789 irreducible k-points): 35 s on 4 vCPUs (AMD EPYC).", "Together these used 47 vCPU-minutes."]}}